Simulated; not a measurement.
{"formula": "Cu2O", "space_group": "Cmcm", "property": "surface energy and band edges", "of": {"face": "(1 1 0)", "termination": "Cu, with O at 0.51 Å beneath it as cut"}, "method": {"name": "r²SCAN on a slab, with HSE06 for the band edges that are marked so", "program": "dft", "known_error": "In our tests on ten faces, ionisation energies were on average 0.4 eV off in HSE06 and 0.8 in r²SCAN, and up to 1.1 and 1.7 too low (MgO), and seven faces' affinities 0.3 and 0.4 eV off on average, and up to 0.9 and 1.2; the surface energy is untested."}, "notes": ["The band edges are the crystal's own, and leave out the face's states in the gap.", "The cut breaks 16.8 Cu–Cu (2.73 Å) and 8.4 Cu–O (1.86 Å) bonds per nm², for the two new faces together.", "The Cu–Cu pairs were taken for bonds by their distances alone. Here those atoms are at most weakly bonded to each other, so those pairs are better read as contacts.", "The slab is bare and stoichiometric. A learned potential (PET-OMat) chose its cut and starting positions, from which r²SCAN relaxed it, with its middle held. A reconstruction may have been missed.", "The remaining notes are on the crystal's structure and ground state.", "r²SCAN binds monovalent Cu in oxides too weakly against divalent Cu and the metal, by about 0.1 eV for each Cu atom in our test against measurement. So it makes Cu₂O unstable against CuO and Cu, though the real one is stable.", "r²SCAN puts Cu's and Ag's filled d levels too high, so such a compound's gap is typically 0.8 to 1.5 eV too narrow, and can close."], "caution": "Some of these results are doubtful; see the notes after them.", "values": {"surface_energy_J_per_m2": 0.53, "ionisation_energy_eV": 5.68, "electron_affinity_eV": 4.96, "ionisation_energy_hse06_eV": 6.59, "electron_affinity_hse06_eV": 4.69, "gap_at_face_eV": 0.54, "filled_surface_states_above_valence_top_eV": 0.19, "tensile_surface_stress_averaged_over_directions_N_per_m": -1.2, "outer_atoms_move_out_from_slab_middle_A": {"Cu": -2.03}}, "measured": ["Measured on Cu2O (Pn-3m): electron affinity 3.1 eV (approximate value).", "Measured on Cu2O (cuprite, Pn-3m): electron affinity 3.3 eV (approximate).", "Measured on Cu2O (Pn-3m): ionisation energy 5.15 eV (photoemission threshold)."], "structure": {"cell": {"a": 3.692, "b": 7.215, "c": 5.888}, "sites": [["Cu", "4a", 0, 0, 0], ["Cu", "4c", 0, 0.311, 0.25], ["O", "4c", 0, 0.8437, 0.25]], "relaxed_in": "r²SCAN", "starting_structure": "a calculated one from the Open Quantum Materials Database", "slab": {"atoms": 42, "thickness_A": 23.0, "surface_cell": {"a": 4.05, "b": 5.89, "gamma": 90.0}}}, "ground_state": {"method": "r²SCAN", "program": "dft", "energy_above_hull_meV_per_atom": 120, "magnetic_order": "none"}, "notes_on_the_results": {"notes": ["Relaxing moves Cu atoms by up to 2.1 Å, so the values are of a face that has rearranged, and may no longer end as it was cut.", "The remaining notes are on the crystal's structure and ground state.", "Another structure of this formula, a measured one (COD 9007497) in space group Pn-3m, lies 93 meV per atom below the crystal."]}, "run_times": {"this_property": ["The learned potential PET-OMat, first guess at the structure, which DFT may not use (6 atoms): 7 s on 4 vCPUs (Intel Xeon).", "The learned potential PET-OMat, screening and relaxations of candidate slabs, 3 runs (at most 128 atoms): from 97 s (1 face) to 6.7 min (13 faces) on 16 vCPUs (AMD EPYC), summing to 10 min.", "r²SCAN relaxation in a fixed cell, 6 runs (cell with vacuum): from 16 s (24 atoms, 24 k-points, 4 steps) to 1.8 min (84 atoms, 12 k-points, 5 steps) on 16 vCPUs (AMD EPYC), summing to 4.6 min.", "r²SCAN single point, 6 runs: from 12 s (6 atoms, 400 k-points) to 39 s (24 atoms, 40 k-points, cell with vacuum) on 4 vCPUs (AMD EPYC), summing to 2.2 min.", "r²SCAN single point, 6 runs (cell with vacuum): from 14 s (30 atoms, 35 k-points) to 72 s (84 atoms, 24 k-points) on 16 vCPUs (AMD EPYC), summing to 3.2 min.", "r²SCAN single point with band energies, 3 runs (cell with vacuum): from 45 s (36 atoms, 40 k-points, bands at 33 k-points) to 2.5 min (84 atoms, 24 k-points, bands at 21 k-points) on 16 vCPUs (AMD EPYC), summing to 4.1 min.", "r²SCAN single point with band energies, 2 runs (6 atoms, bands at 1 k-point): 6 s (240 k-points) and 6 s (300 k-points) on 4 vCPUs (AMD EPYC).", "HSE06 single point with band energies (6 atoms, 240 k-points, bands at 2 k-points): 17 s on 16 vCPUs (AMD EPYC).", "HSE06 single point, 2 runs (cell with vacuum): 2.9 min (24 atoms, 15 k-points) and 7.2 min (30 atoms, 12 k-points) on 16 vCPUs (AMD EPYC).", "HSE06 single point (60 atoms, 10 k-points, cell with vacuum): 52 min on 32 vCPUs (AMD EPYC).", "Together these used 36 vCPU-hours.", "These runs were for 3 cuts of its faces together."]}}